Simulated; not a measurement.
{"formula": "Sc3BSe6", "space_group": "Cmc2_1", "property": "orbital make-up of the electronic states", "method": {"name": "r²SCAN, with Löwdin's projections of the states", "program": "our DFT code", "known_error": "In our tests on 61 crystals, our DFT code and VASP agreed within 0.05 eV on a centre and 1 point on a share nine times in ten, but another choice of orbitals often changes a share by 10 to 60% of itself, and typically moves a centre by 0.1 eV, or by 0.3 for an early metal's d and 0.7 for a metal's p."}, "notes": ["Our DFT code projects the states on free atoms' orbitals, made orthogonal by Löwdin's method, and our own script averages over energy, so counts and shares are approximate.", "A shell's centre is the mean energy of the middle 80% of its filled states, over all its element's atoms, and its marks are the means around their 10% and 90% points. Its count includes its share of the bonds, so a formally empty shell has one too.", "Energies are from the valence-band top, and states are counted down to −17 eV. A shell may have gaps between its marks, so its centre is a mean and needn't be a level. Weight in a distant band can pull a mark far out, and the centre too.", "The shares of the highest filled and the lowest empty state are means over any states that are degenerate with them. Those within 0.3 eV can differ, since a flatter band nearby can outweigh that state.", "The rest of the states lies in shells that aren't named, such as most elements' outer s, or in no orbital, as between the atoms. Most metals' empty p shells aren't projected on, so their neighbours' counts and shares take in part of that weight.", "The d shell of Sc is wide enough to take in part of the neighbours' states, so its weight in the filled states can be too high.", "These states are calculated without spin–orbit coupling, which would split Se 4p.", "The remaining notes are on the crystal's structure and ground state.", "The gap in r²SCAN is typically 20 to 30% too narrow, by our tests."], "values": {"filled_shells": {"Sc 3d": {"electrons_per_atom": 1.6, "centre_eV": null, "lower_mark_eV": null, "upper_mark_eV": -0.7}, "B 2p": {"electrons_per_atom": 2.3, "centre_eV": null, "lower_mark_eV": null, "upper_mark_eV": -2.1}, "Se 4p": {"electrons_per_atom": 4.6, "centre_eV": -2.59, "lower_mark_eV": -5.0, "upper_mark_eV": -0.7}}, "shares_within_0.3_eV_of_the_valence_band_top_percent": {"Se 4p": 84, "Sc 3d": 13, "B 2p": 1, "the rest": 2}, "shares_within_0.3_eV_of_the_conduction_band_bottom_percent": {"Sc 3d": 81, "Se 4p": 7, "B 2p": 2, "the rest": 10}, "shares_of_the_highest_filled_state_percent": {"Se 4p": 87, "Sc 3d": 10, "B 2p": 1, "the rest": 2}, "shares_of_the_lowest_empty_state_percent": {"Sc 3d": 84, "Se 4p": 4, "B 2p": 1, "the rest": 11}}, "structure": {"cell": {"a": 10.582, "b": 13.106, "c": 6.249}, "sites": [["Sc", "4a", 0, 0.0942, 0], ["Sc", "8b", 0.1818, 0.4011, 0.1162], ["B", "4a", 0, 0.3003, 0.6602], ["Se", "4a", 0, 0.2899, 0.3312], ["Se", "4a", 0, 0.4479, 0.7885], ["Se", "8b", 0.1554, 0.2353, 0.8133], ["Se", "8b", 0.1643, 0.0381, 0.306]], "relaxed_in": "r²SCAN", "starting_structure": "a calculated one from the Alexandria database"}, "ground_state": {"method": "r²SCAN", "program": "our DFT code", "energy_above_hull_meV_per_atom": 122, "magnetic_order": "none"}, "notes_on_the_results": {"notes": ["Part of Sc 3d lies far down, among the s bands, which pull its lower mark down to −8.3 eV, and can pull its centre too, which comes out at −2.39 eV, so neither is given as a value.", "Part of B 2p lies far down, among the s bands, which pull its lower mark down to −12.9 eV, and can pull its centre too, which comes out at −6.09 eV, so neither is given as a value."]}, "run_times": {"this_property": ["Our DFT code, r²SCAN single point with density of states (20 atoms, 36 k-points, 441-point k-mesh for the density of states): 49 s on 16 vCPUs (AMD EPYC)."]}}